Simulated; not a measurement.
{"formula": "C27H18Br2", "space_group": "C2", "property": "effective masses", "method": {"name": "r²SCAN+rVV10 without spin–orbit coupling or phonons, as the bare bands' conductivity masses, averaged over each edge's carriers at 300 K", "program": "The DFT code and BoltzTraP2 26.3.1"}, "notes": ["A carrier's mass is the harmonic mean over directions.", "The distance to the next band is the least at one k-point, among the states within 0.1 eV of the edge.", "A density-of-states mass gives the effective density of states at 300 K, and can lie under the conductivity mass where a band isn't parabolic.", "Values are capped at 50 mₑ. A heavier mass is only rough, and the interpolation's noise can make it far too light.", "The remaining notes are on the crystal's structure and ground state.", "In a crystal of molecules, the gap in r²SCAN+rVV10 was typically 35 to 45% narrower than by G₀W₀ in our tests."], "structure": {"cell": {"a": 14.291, "b": 7.657, "c": 10.211, "beta": 106.8}, "sites": [["C", "2a", 0, 0, 0], ["C", "4c", 0.0159, 0.7046, 0.8012], ["C", "4c", 0.0138, 0.8785, 0.2224], ["C", "4c", 0.0187, 0.5765, 0.2971], ["C", "4c", 0.0264, 0.0096, 0.8874], ["C", "4c", 0.0801, 0.9184, 0.3485], ["C", "4c", 0.0846, 0.6207, 0.422], ["C", "4c", 0.0989, 0.1406, 0.8726], ["C", "4c", 0.1155, 0.7926, 0.4483], ["C", "4c", 0.1299, 0.2723, 0.9711], ["C", "4c", 0.1378, 0.1362, 0.7619], ["C", "4c", 0.1992, 0.3936, 0.9603], ["C", "4c", 0.2076, 0.258, 0.7517], ["C", "4c", 0.2388, 0.3866, 0.8507], ["H", "4c", 0.0065, 0.4432, 0.7239], ["H", "4c", 0.0677, 0.6717, 0.8986], ["H", "4c", 0.0992, 0.2787, 0.0566], ["H", "4c", 0.1117, 0.5226, 0.5004], ["H", "4c", 0.1139, 0.0365, 0.684], ["H", "4c", 0.1675, 0.8279, 0.5448], ["H", "4c", 0.2069, 0.9816, 0.1575], ["H", "4c", 0.2222, 0.4947, 0.0372], ["H", "4c", 0.2381, 0.2512, 0.6662], ["Br", "4c", 0.1282, 0.1506, 0.3835]], "relaxed_in": "r²SCAN+rVV10", "starting_structure": "a measured one from the Crystallography Open Database"}, "values": {"electron_mass_mₑ": 7.8, "electron_masses_by_direction_mₑ": {"at 6° from the normal to the ab plane": 4.2, "at 6° from a": 9.6, "along b": 25}, "electron_density_of_states_mass_mₑ": 6.2, "effective_density_of_conduction_states_at_300_K_per_cm3": 3.9e+20, "conduction_bottom_at": "Γ", "distance_to_the_next_conduction_band_eV": 0.42, "hole_mass_mₑ": 16, "hole_masses_by_direction_mₑ": {"along b": 7.4, "at 7° from c": 23, "at 7° from the normal to the bc plane": "over 50"}, "hole_density_of_states_mass_mₑ": 11, "effective_density_of_valence_states_at_300_K_per_cm3": 9e+20, "valence_top_at": "Γ", "distance_to_the_next_valence_band_eV": 0.01}, "ground_state": {"method": "r²SCAN+rVV10", "program": "dft", "energy_above_hull_meV_per_atom": 206, "magnetic_order": "none"}, "notes_on_the_results": {"notes": ["Holes, whose edge lies at Γ: 7.40 mₑ along b, 22.9 at 7° from c and 81 at 7° from the normal to the bc plane, with a harmonic mean of 15.7. Their density-of-states mass, with all bands and valleys, is 10.9 mₑ. At the edge's own wavevector, the next band lies 0.12 eV lower. Among the states within 0.1 eV of the edge, that vertical distance falls to about 0.01 eV."], "on_the_method": {"known_error": "We have no test on crystals of molecules or on bands as narrow as its electrons' and holes', whose masses depend strongly on the functional, and whose real carriers often hop as small polarons."}}, "run_times": {"this_property": ["r²SCAN+rVV10 single point with band energies, 5 runs (47 atoms, 18 k-points): from 9 s (bands at 1 k-point) to 70 s (bands at 320 k-points) on 16 vCPUs (AMD EPYC), summing to 3.1 min.", "BoltzTraP2, band interpolation and Boltzmann transport (47 atoms, 3 bands, 204 irreducible k-points): 2 s on 4 vCPUs (AMD EPYC).", "Together these used 50 vCPU-minutes."]}}